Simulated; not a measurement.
{"property": "binding of a point defect to a dislocation", "host": "SiC", "host_structure": "zinc-blende", "dislocation": "perfect screw dislocation", "burgers_vector": "1/2⟨110⟩, 3.08 Å long", "line": "⟨110⟩", "form": "glide set, reconstructed with a double period, which in r²SCAN lies 0.05 eV/Å above the lowest form found", "defect": "interstitial H", "series": ["Interstitials at the perfect screw dislocation (glide set) in 3C-SiC, by defect", "Interstitial H at the dislocations of 3C-SiC, by dislocation"], "definition": "The defect's energy in the perfect crystal less that at its best place found at the core, each over the same cell without it, so that a positive value means attraction. The defect is defined by the atoms added and removed, and may take any shape. The main value has the Fermi level at the middle of each method's own gap, and on each side the charge that HSE06 makes stable there, among those found. The cores' own bands keep their filling.", "cell": "A periodic cell of 576 atoms, 12.3 Å long along the line, has two straight dislocations of opposite sign. Each lies 15 Å from the nearest other, and the cell was strained to cancel its mean stress, except along the line. They were begun undissociated, and the cell is too small for widely split partials. One dislocation takes the defect.", "method": "Plane-wave PAW DFT in our DFT code, at 0 K, with no vibrations or spin–orbit coupling. Every run has a cutoff of 330 eV (the middle of its fade, and below the program's default for many elements) and Gaussian smearing of 0.01 eV. r²SCAN relaxed the structures, at its own lattice. The values in HSE06 and a dielectric-dependent r²SCAN hybrid (15.3% exact exchange, which is 1/ε∞ in r²SCAN) are single points on those. Each supercell's energy follows our DFT code's search for lower electronic states, magnetic ones included. The reference is a perfect supercell of 576 atoms with the same length along the line. Forces are under 0.02 eV/Å, at the k-point (¼, ¼, ¼). Charged cells have Kumagai and Oba's correction, with r²SCAN's static permittivity (a mean of 9.8), and the two cells are aligned by the potential at the atoms farthest from the cores. A charge counts only where our own test finds its carriers bound to the defect, and not spread through the cell or along a core. A carrier that only a hybrid's own relaxation would trap is missed.", "search": "At the core the learned potential PET-MAD made 96 relaxations, from unlike hollows and other places and from random leaps. At each charge of the main search another learned potential relaxed 76 starts. DFT relaxed 12 structures: the lowest of those, and at other charges its own lowest and some with a bond opened. The perfect crystal was searched likewise, with 8 in DFT.", "known_errors": "This kind of calculation missed its small check against measurements. In Si, r²SCAN binds neutral O 44% and neutral B 90% more strongly than measured, and neutral Au 53% more weakly, though measurements average over sites. A weaker check of sites, mostly against images of nitride alloys, passed with 9 of 10: in eight cases in GaN, AlN and diamond (four from one experiment) r²SCAN puts the solute on the observed side of the core, as its size alone would, and in GaN it picks the dislocation that gathers more Al, but not the one that gathers more Mg. Binding energies in other hosts, and the charge levels, are unchecked. In 15 repeats, a cell with 1.8 times the atoms changed r²SCAN's binding by 0.025 eV (3%) on average, and by up to 0.08 eV (20%) for a charged dopant in GaAs. In 5, a longer line changed it by 0.016 eV (1%) on average. In 29 random cases, two searches from different seeds, one twice as wide and neither with exchanges of atoms, gave main values within 0.05 eV in 25. For a vacancy and an interstitial in SiC they differed by 0.6 and 0.7 eV (19 and 66%). In 6 cases the energy at some charge differed by over 0.1 eV, so the other charges and the levels are less sure. On 67 bindings in 14 semiconductors, r²SCAN in VASP differed by 0.024 eV (2%) on average, and at most by 0.18 eV (43%), for Cu in InP. That leaves out five in which VASP ended in another spin state, and those in which it gave no value. In 58 tests of r²SCAN, PBEsol and RPBE on small cells, these settings gave forces within 0.5% of those at 600 eV with the default cores.", "charge": {"at_the_core": 1, "in_the_perfect_crystal": 1}, "binding_energy_eV": {"r²SCAN": 2.15, "HSE06": 2.07, "dielectric-dependent r²SCAN hybrid": 2.19}, "agreement": "All find attraction. They span 0.12 eV, or 6% of their mean size.", "by_charge": {"+3": {"r²SCAN at the core": "leaves holes in a band", "r²SCAN in the perfect crystal": "not calculated"}, "+1": {"r²SCAN at the core": "2 Si at 1.66 Å, 0.0 μB", "r²SCAN in the perfect crystal": "1 C at 1.11 Å, 0.0 μB", "binding_eV": {"r²SCAN": 2.15, "HSE06": 2.07}}, "0": {"r²SCAN at the core": "1 C at 1.11 Å, 1.0 μB", "r²SCAN in the perfect crystal": "4 Si + 6 C at 1.88–2.21 Å, 1.0 μB, and metastable, as freeing carriers to a band gains 0.22 eV"}, "−1": {"r²SCAN at the core": "1 C at 1.12 Å, 0.0 μB", "r²SCAN in the perfect crystal": "4 Si + 6 C at 1.81–2.23 Å, 0.0 μB", "binding_eV": {"r²SCAN": 2.02, "HSE06": 1.91}}, "−3": {"r²SCAN at the core": "leaves electrons in a band", "r²SCAN in the perfect crystal": "not calculated"}}, "charge_levels": {"about": "Transitions between the charges that count, in eV above the perfect crystal's valence edge, so with no shallow, hydrogen-like ones. HSE06 has only the charges that r²SCAN makes stable in or near its gap, at the core or in the crystal. The core's are given only within the window in which the clean core stays neutral, as judged by the clean array's bands and by opening a bond to trap two carriers.", "r²SCAN": {"crystal's_gap": 1.72, "in_the_perfect_crystal": {"+1/−1": 1.3}, "window": [0.28, 1.72], "at_the_core": {"+1/0": 1.08, "0/−1": 1.66}, "binding_eV_with_the_Fermi_level_at_the_window's_ends": [2.15, 2.02]}, "HSE06": {"crystal's_gap": 2.23, "in_the_perfect_crystal": {"+1/−1": 1.75}, "window": [0.49, 2.23], "at_the_core": {"+1/0": 1.63, "0/−1": 2.02}, "binding_eV_with_the_Fermi_level_at_the_window's_ends": [2.07, 1.91]}}, "by_place": {"about": "r²SCAN's binding at each unlike place that it relaxed, with the charge +1 there and in the perfect crystal.", "columns": ["x from the core's middle (Å)", "y", "the clean site's volume (% over the crystal's)", "nearest atoms", "binding (eV)"], "rows": [[-0.3, 0.2, 4.0, "2 Si at 1.66 Å", 2.15], [0.4, -0.1, 2.8, "1 C at 1.10 Å", 1.97], [-1.4, -2.4, 4.2, "1 C at 1.10 Å", 1.46], [-1.4, -2.4, 2.7, "1 C at 1.10 Å", 1.38]]}, "structures_in_r²SCAN": {"about": "Of the main states. Atoms are given in Å from the guest, with z along the line, and at the core y normal to {111}. The crystal's nearest neighbours are 1.89 Å apart. An interstitial's clean site is the six nearest atoms of the clean cell. A Löwdin charge depends on its basis, and suits only a comparison of the two places.", "clean_core": {"period_ang": 6.16, "in_6.16_ang_of_line": {"rings_of_3_4_5_or_7_atoms": {"5": 4, "7": 8}, "atoms_without_their_four_usual_neighbours": {"C bonded to 1 C and 3 Si": 2, "Si bonded to 3 C and 1 Si": 2}}, "shortest_and_longest_bonds_ang": {"Si–C": [1.82, 2.04], "C–C": [1.68, 1.68], "Si–Si": [2.52, 2.52]}, "least_and_greatest_bond_angle_deg": [89, 128]}, "at_the_core": {"ang_from_the_core's_middle": 0.4, "clean_site's_Voronoi_volume_percent_over_the_crystal's": 4.0, "electron's_potential_energy_at_the_clean_site_over_the_far_atoms'_eV": -0.17, "nearest_atoms": "2 Si at 1.66 Å", "host_atoms_that_moved_over_0.3_bonds": 0, "Lowdin_charge_e": -0.16, "moment_added_to_the_cell_muB": 0.0, "charge_correction_eV": 0.1, "atoms": ["H 0.00 0.00 0.00", "Si -0.56 0.35 -1.53", "Si -0.53 0.39 1.53", "C 0.80 -0.56 2.31", "C 0.78 -0.57 -2.31", "C -0.44 2.19 1.25", "C -2.21 -0.37 -1.25", "Si 2.43 0.15 -1.37", "Si 0.70 -2.36 1.37", "C -0.44 2.16 -1.82", "C -2.18 -0.35 1.82", "Si 2.47 0.18 1.91", "Si -3.11 0.29 0.23", "Si -1.37 2.82 -0.24", "Si 0.69 -2.41 -1.91", "Si 1.38 2.71 0.86", "C 2.29 2.02 -0.82", "Si -2.06 -2.26 -0.85", "C -1.10 -2.88 0.83", "C 3.23 -0.47 0.23", "C 1.55 -2.90 -0.24"]}, "in_the_perfect_crystal": {"nearest_atoms": "1 C at 1.11 Å", "host_atoms_that_moved_over_0.3_bonds": 0, "Lowdin_charge_e": 0.27, "moment_added_to_the_cell_muB": 0.0, "charge_correction_eV": 0.1, "atoms": ["H 0.00 0.00 0.00", "C -0.60 0.58 0.73", "Si -0.66 -1.46 0.83", "Si 1.25 1.27 0.81", "C 0.26 -1.95 -0.74", "Si -1.56 1.25 -0.81", "C 2.05 0.58 -0.75", "C -0.63 0.57 -2.30", "Si 2.06 -1.33 -0.75", "Si -0.63 -1.32 -2.30", "Si 1.16 1.21 -2.30", "Si -1.51 1.19 2.35", "C 0.27 -1.96 2.34", "C 2.05 0.57 2.33", "C -2.43 -1.97 0.79", "Si 2.05 -1.32 2.32"]}}, "run_times": ["r²SCAN relaxation of the host alone in the dipole's cell, with a search for lower electronic states, in our DFT code (576 atoms): 334 s on 16 vCPUs (AMD EPYC).", "a search of a defect's sites and shapes, with the learned potential PET-MAD, 2 runs (576 atoms): 278 to 743 s each on 16 vCPUs (AMD EPYC).", "r²SCAN relaxation of the defect in the dipole's cell, with a search for lower electronic states, in our DFT code, 12 runs (577 atoms): 18 to 44 s each on one H100.", "relaxations with a learned potential, and not DFT, 10 runs (577 atoms): 17 to 25 s each on one shared H100.", "r²SCAN relaxation of the host after the guest has left, in the dipole's cell, with a search for lower electronic states, in our DFT code, 2 runs (576 atoms): 20 to 30 s each on one H100.", "HSE06 single point of the defect in the dipole's cell, with a search for lower electronic states, in our DFT code, 3 runs (577 atoms): 31 to 33 s each on one H100.", "HSE06 single point of the host alone in the dipole's cell, with a search for lower electronic states, in our DFT code (576 atoms): 31 s on one H100.", "r²SCAN relaxation of carriers that the clean core traps, in the dipole's cell, with a search for lower electronic states, in our DFT code, 4 runs (576 atoms): 308 to 1,838 s each on 16 vCPUs (AMD EPYC).", "HSE06 single point of carriers that the clean core traps, in the dipole's cell, with a search for lower electronic states, in our DFT code (576 atoms): 28 s on one H200.", "HSE06 single point of carriers that the clean core traps, in the dipole's cell, with a search for lower electronic states, in our DFT code (576 atoms): 31 s on one H100.", "dielectric-dependent r²SCAN hybrid single point of the defect in the dipole's cell, with a search for lower electronic states, in our DFT code (577 atoms): 42 s on one H100.", "dielectric-dependent r²SCAN hybrid single point of the host alone in the dipole's cell, with a search for lower electronic states, in our DFT code (576 atoms): 40 s on one H200.", "r²SCAN relaxation of the host alone in the perfect supercell, with a search for lower electronic states, in our DFT code (576 atoms): 245 s on 16 vCPUs (AMD EPYC).", "r²SCAN relaxation of the defect in the perfect supercell, with a search for lower electronic states, in our DFT code, 8 runs (577 atoms): 18 to 57 s each on one H100.", "HSE06 single point of the defect in the perfect supercell, with a search for lower electronic states, in our DFT code, 2 runs (577 atoms): 31 to 34 s each on one H100.", "HSE06 single point of the host alone in the perfect supercell, with a search for lower electronic states, in our DFT code (576 atoms): 29 s on one H200.", "dielectric-dependent r²SCAN hybrid single point of the defect in the perfect supercell, with a search for lower electronic states, in our DFT code (577 atoms): 39 s on one H100.", "dielectric-dependent r²SCAN hybrid single point of the host alone in the perfect supercell, with a search for lower electronic states, in our DFT code (576 atoms): 36 s on one H200."]}